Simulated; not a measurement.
{"formula": "TiNb2Te6", "space_group": "C2/m", "property": "electric field gradients and quadrupole couplings", "method": {"name": "r²SCAN+rVV10", "program": "dft", "known_error": "In our tests on 74 crystals, none a known magnet or with a U, 83 quadrupole couplings lay typically 10% from the measured ones, but small ones can be far off, and in four salts with nearly degenerate d orbitals Fe's Mössbauer splittings were mostly 1.6 to 3 times too large."}, "notes": ["The gradients are for atoms at rest. Vzz is the tensor's principal value of largest size. A coupling is the size of eQVzz/h, for the isotope's tabulated quadrupole moment Q (Stone, IAEA, INDC(NDS)-0833, 2021). A site's number counts its element's sites in the structure's order.", "Spin–orbit coupling is left out, which can move the gradients at and beside Te. In our tests it moved some heavy elements' by next to nothing, and Bi's in Bi₂Se₃ by over half.", "The gradients are those of the magnetic state, whose order, uneven filling of the orbitals or slight distortion can give a site a gradient or an asymmetry that the structure's symmetry forbids. Where it makes a site's atoms differ, the largest is given. An NQR line leaves out the hyperfine field of that order, which would split it."], "caution": "Some of these results are doubtful; see the notes after them.", "structure": {"cell": {"a": 14.992, "b": 3.722, "c": 9.413, "beta": 110.95}, "sites": [["Ti", "2a", 0, 0, 0], ["Nb", "4i", 0.3254, 0, 0.6518], ["Te", "4i", 0.0261, 0, 0.3068], ["Te", "4i", 0.3146, 0, 0.3524], ["Te", "4i", 0.3595, 0, 0.9713]], "relaxed_in": "r²SCAN+rVV10", "starting_structure": "a calculated one from the Alexandria database"}, "values": {"sites": {"Ti": {"Vzz_1e21_V_per_m2": -3.28, "asymmetry": 0.53, "isotope": "49Ti", "quadrupole_coupling_size_MHz": 19.6, "highest_NQR_line_MHz": 4.08}, "Nb": {"Vzz_1e21_V_per_m2": -7.04, "asymmetry": 0.39, "Vzz_axis": "at 40° to its shortest bond (to Te)", "isotope": "93Nb", "quadrupole_coupling_size_MHz": 54.5, "highest_NQR_line_MHz": 8.97}, "Te1": {"Vzz_1e21_V_per_m2": -10.6, "asymmetry": 0.41}, "Te2": {"Vzz_1e21_V_per_m2": -10.4, "asymmetry": 0.18}, "Te3": {"Vzz_1e21_V_per_m2": -12.4, "asymmetry": 0.24}}}, "ground_state": {"method": "r²SCAN+rVV10", "program": "dft", "energy_above_hull_meV_per_atom": 23, "magnetic_order": "ferromagnetic", "kind_of_order_is_decided_in_this_method": false}, "notes_on_the_results": {"notes": ["By Löwdin's projections, Nb's d orbitals hold 4.31 electrons, and dxy + dx²−y² − (dxz + dyz)/2 − dz² is −0.17, with z along the axis of Vzz. These counts move charge from anions to cations, so they compare only between sites with like neighbours, and to about 0.03 electron. A positive imbalance makes Vzz more positive, but uneven p orbitals, which aren't counted, often outweigh it.", "At Ti, Te1, Te2 and Te3, a coarser mesh of k-points may change the gradient by up to a quarter, or by 0.04 × 10²¹ V/m² where it is small.", "The remaining notes are on the crystal's structure and ground state.", "The magnetic order is undecided, since the lowest states are too close to rank with confidence. DFT often gives a metal weak moments that the real one lacks, so this one's may not be real."]}, "run_times": {"this_property": ["r²SCAN+rVV10 single point with electric field gradients, 2 runs (9 atoms, spin-polarised): 3.4 min (875 k-points) and 5.0 min (1,620 k-points) on 16 vCPUs (AMD EPYC).", "r²SCAN+rVV10 single point (9 atoms, 432 k-points, spin-polarised): 1.7 min on 16 vCPUs (AMD EPYC).", "Together these used 2.7 vCPU-hours."]}}